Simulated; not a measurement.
{"kind": "a ferroelectric domain wall in a random alloy", "material": "Ga₀.₇₅₀Y₀.₂₅₀N", "phase": "wurtzite (P6₃mc), whose non-polar parent has flat hexagonal layers. That phase is assumed, and needn't be the stable one, nor switch in practice", "condition": "on its own relaxed lattice", "wall": "180° wall on (10-10), the zigzag inversion boundary IDB*", "method": "Plane-wave PAW DFT at 0 K, with no applied field and no zero-point energy, in the DFT code, whose builds are named with the runs below. The main method is r²SCAN+rVV10, on whose forces the structures were relaxed. The periodic cell has 216 sites and two walls, and is 26 Å long. It holds one random arrangement (number 1), with the guests spread evenly over the planes, and its lattice is the single domain's, relaxed in the host's shape. The wall's energy is the mean of four walls, from two cells in which the domains have changed places, so that the alloy's local preference for either domain cancels. One wall was then put at four places, 2.9 Å apart, which climbing elastic bands join, with the wall held flat, so that all the rows of atoms in one plane reverse together. A wall that moves row by row meets lower barriers. The learned potential PET-MAD proposed starts and steps. It relaxed 6 shaken copies of each single domain, 11 of each place of the wall and several starting paths for each band, and DFT tried the lowest. A copy of a single domain in which a row had reversed wasn't counted, though in a rich alloy one can be lower. The values in r²SCAN, PBEsol, LDA and HSE06 are single points on the main method's structures, stretched as each one's lattice of the pure host is, which tend to agree better than separate relaxations would. In a rich alloy the pure host's stretch leaves the other methods under stress. The DFT code's energies are on a shifted 2×2×1 k-mesh, at a cutoff of 540 eV (510 in HSE06). Its search for lower electronic states was on for each of those points, which were closed shells, without spin.", "numerical_checks": "One arrangement in a small cell is only a sample. Along one series of AlScN the wall's energy strayed from a smooth trend by up to about 20%. Barriers hold only for the cell that is named, since in AlN eight lone defects' effects on one changed by 100% of their mean size, on average, in a cell of twice the area.", "series": ["The 180° wall on (10-10), the zigzag inversion boundary IDB*, in GaN alloyed with Y, in arrangement 1, changing the share of its Ga that is replaced", "The 180° wall on (10-10), the zigzag inversion boundary IDB*, in GaN with about 25% of its Ga replaced, in arrangement 1, changing the guests"], "lab_check": "No measured barrier or binding energy was found, nor any directly measured wall energy, so those are unchecked. The main method met five of six marks on walls' structure and gap, which were set beforehand. At GaN's (10-10) wall one domain's Ga layers lie 7.5 pm along c from the other's N layers, against a measured 8 ± 1 (7% less), and the wall expands by 4.7 pm, against 0 ± 4, which is the miss (1.7% of the planes' spacing; Labat et al., doi:10.1021/acsnano.5b03857). That plane is lower than (11-20), as is seen. The gap there is unchanged within 0.4%, where luminescence suggests a fall of 0.55% (arXiv:1607.04036). That met its mark only barely, so small changes of a gap shouldn't be trusted. In GaN with 31% Sc, the steps between facing columns are 2% larger for the metals, and 15% smaller for N, than those imaged in a film that its authors modelled at that share (arXiv:2312.08645).", "wall_energy_mJ_per_m2": {"r²SCAN+rVV10": 172, "r²SCAN": 161, "PBEsol": 156, "LDA": 171, "HSE06": 151}, "mean_barrier_of_the_three_steps_in_both_directions_mJ_per_m2": {"r²SCAN+rVV10": 383, "r²SCAN": 378, "PBEsol": 353, "LDA": 379, "HSE06": 376}, "agreement": "The methods agree on the sign of the wall's energy, and span 12% of the largest value. The methods agree on the sign of the mean barrier to one step of the wall, and span 8% of the largest value.", "frame": "The wall lies in the xy plane, with the domain A above it and B below, and a step moves it upwards, so that B grows. From the non-polar parent, A's cations are shifted against its anions towards +x, and B's towards −x, and at a 90° wall both towards +z as well. A row is a line of atoms along x.", "steps": [{"band": 1, "cations_in_the_rows_that_reverse": {"Ga": 9, "Y": 3}, "barrier_upwards_and_downwards_eV": {"r²SCAN+rVV10": [2.23, 3.222], "r²SCAN": [2.235, 3.198], "PBEsol": [2.098, 2.968], "LDA": [2.178, 3.127], "HSE06": [2.231, 3.175]}}, {"band": 2, "cations_in_the_rows_that_reverse": {"Ga": 9, "Y": 3}, "barrier_upwards_and_downwards_eV": {"r²SCAN+rVV10": [2.768, 2.384], "r²SCAN": [2.746, 2.367], "PBEsol": [2.558, 2.189], "LDA": [2.69, 2.296], "HSE06": [2.721, 2.344]}}, {"band": 3, "cations_in_the_rows_that_reverse": {"Ga": 9, "Y": 3}, "barrier_upwards_and_downwards_eV": {"r²SCAN+rVV10": [2.627, 1.883], "r²SCAN": [2.581, 1.859], "PBEsol": [2.415, 1.77], "LDA": [2.575, 1.884], "HSE06": [2.547, 1.872]}}], "in_r²SCAN+rVV10": {"lattice_Å": {"a": 3.347, "c": 5.251}, "shift_between_the_domains_as_a_share_of_the_pure_host's": 0.926, "wall's_area_in_the_cell_Å2": 105.5, "pure_host's_wall_energy_mJ_per_m2": 343, "bonds_and_charges": {"about": "An ion's neighbours are the counter-ions within 1.27 times the mean of its three shortest bonds.", "in_a_single_domain": {"Ga": {"ions_by_number_of_neighbours": {"4": 81}, "shortest_mean_longest_bond_Å": [1.875, 1.971, 2.113], "least_and_most_Bader_charge": [1.57, 1.66]}, "N": {"least_and_most_Bader_charge": [-1.82, -1.64]}, "Y": {"ions_by_number_of_neighbours": {"4": 20, "5": 7}, "shortest_mean_longest_bond_Å": [2.143, 2.255, 2.802], "least_and_most_Bader_charge": [1.95, 2.04]}}, "within_2.9_Å_of_the_walls": {"Ga": {"ions_by_number_of_neighbours": {"4": 36}, "shortest_mean_longest_bond_Å": [1.88, 1.963, 2.142], "least_and_most_Bader_charge": [1.59, 1.68]}, "N": {"least_and_most_Bader_charge": [-1.81, -1.63]}, "Y": {"ions_by_number_of_neighbours": {"4": 8, "5": 4}, "shortest_mean_longest_bond_Å": [2.159, 2.266, 2.719], "least_and_most_Bader_charge": [1.98, 2.05]}}}}, "gap_on_the_k-mesh,_which_misses_Γ,_in_a_single_domain_and_with_the_walls_eV": {"r²SCAN+rVV10": [2.84, 2.86], "HSE06": [3.66, 3.66]}, "structure_in_r²SCAN+rVV10": {"about": "The atoms within 2.9 Å of the plane where the domains were joined, in Å.", "cell": [[10.503, 0.0, 0.0], [0.0, 10.041, 0.0], [-0.047, 1.603, 26.083]], "atoms": ["Ga -0.405 6.542 -1.930", "N 2.975 6.848 -1.917", "Ga -0.372 -0.059 -2.041", "N 2.670 -0.085 -1.886", "Ga -0.348 3.532 -1.960", "N 3.024 3.171 -2.040", "Ga 4.936 6.686 -1.874", "N 8.153 6.409 -2.001", "Y 4.906 0.026 -1.827", "N 8.156 0.153 -2.015", "Ga 4.942 3.327 -1.962", "N 8.184 3.408 -1.985", "Ga 2.138 8.318 -1.028", "N 0.017 8.315 -0.954", "Ga 2.165 1.670 -1.208", "N 0.218 1.709 -1.483", "Y 2.601 4.971 -0.800", "N 0.277 5.035 -0.855", "Y 7.877 8.326 -0.895", "N 5.612 8.193 -0.881", "Ga 7.637 1.776 -1.108", "N 5.711 1.878 -0.955", "Ga 7.399 4.906 -1.070", "N 5.313 4.998 -0.992", "Ga 0.302 8.281 1.077", "N 2.264 8.186 0.891", "Y -0.041 1.721 0.781", "N 2.219 1.859 0.728", "Ga 0.413 5.091 1.156", "N 2.356 5.027 1.440", "Ga 5.631 8.371 1.070", "N 7.575 8.490 1.323", "Ga 5.711 1.712 0.946", "N 7.851 1.683 0.926", "Ga 5.476 4.950 0.972", "N 7.414 4.747 0.847", "Y 2.791 10.100 1.909", "N -0.239 9.896 2.068", "Ga 2.910 3.235 1.895", "N -0.339 3.547 2.004", "Ga 3.005 6.758 1.994", "N -0.201 6.702 2.020", "Ga 8.228 10.121 2.014", "N 5.047 10.112 1.849", "Ga 8.239 3.367 1.899", "N 4.863 3.273 1.719", "Y 8.105 6.490 2.002", "N 5.014 6.690 1.938"]}, "run_times": ["r²SCAN+rVV10 relaxation of the unit cell, with starts or steps proposed by the learned potential PET-MAD, and its Berry phases (4 atoms): 25 s on 8 vCPUs (AMD EPYC).", "r²SCAN+rVV10 relaxations and elastic bands of a clean wall in the DFT code, with starts or steps proposed by the learned potential PET-MAD (36 atoms): 317 s on 8 vCPUs (AMD EPYC).", "r²SCAN+rVV10 single points, with a search for lower electronic states (36 atoms): 57 s on 8 vCPUs (AMD EPYC).", "r²SCAN+rVV10 relaxations of the alloy's two single domains, in the DFT code, with starts or steps proposed by the learned potential PET-MAD (216 atoms): 357 s on 16 vCPUs (AMD EPYC).", "r²SCAN+rVV10 relaxations of the alloy with the wall at one place, in the DFT code, with starts or steps proposed by the learned potential PET-MAD, 5 runs (216 atoms): 199 to 251 s each on 16 vCPUs (AMD EPYC).", "r²SCAN+rVV10 elastic bands of one step of the wall, in the DFT code, with starts or steps proposed by the learned potential PET-MAD, 3 runs (216 atoms): 1,541 to 6,776 s each on 16 vCPUs (AMD EPYC, Intel Xeon).", "r²SCAN+rVV10 single points, with a search for lower electronic states (216 atoms): 2,117 s on 16 vCPUs (AMD EPYC).", "r²SCAN relaxation of the unit cell, with starts or steps proposed by the learned potential PET-MAD, and its Berry phases (4 atoms): 25 s on 8 vCPUs (AMD EPYC).", "r²SCAN single points, with a search for lower electronic states (216 atoms): 2,297 s on 16 vCPUs (Intel Xeon).", "PBEsol relaxation of the unit cell, with starts or steps proposed by the learned potential PET-MAD, and its Berry phases (4 atoms): 22 s on 8 vCPUs (AMD EPYC).", "PBEsol single points, with a search for lower electronic states (216 atoms): 1,138 s on 16 vCPUs (AMD EPYC 9755).", "LDA relaxation of the unit cell, with starts or steps proposed by the learned potential PET-MAD, and its Berry phases (4 atoms): 28 s on 8 vCPUs (AMD EPYC).", "LDA single points, with a search for lower electronic states (216 atoms): 504 s on 16 vCPUs (AMD EPYC).", "HSE06 relaxation of the unit cell, with starts or steps proposed by the learned potential PET-MAD (4 atoms): 28 s on 8 vCPUs (AMD EPYC).", "HSE06 single points, with a search for lower electronic states (216 atoms): 12,775 s on 32 vCPUs (AMD EPYC 9755)."]}